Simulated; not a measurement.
{"formula": "Cu2MgSnTe4", "space_group": "I-42m", "property": "Raman spectrum", "method": {"name": "harmonic modes at Γ, from force constants by displacements in r²SCAN+rVV10, and Born charges and Raman tensors by perturbation theory in r²SCAN, with Placzek's formula for a powder's areas at 532 nm and 300 K, off resonance", "program": "The DFT code, with our own scripts for the modes, their symmetries and their areas", "known_error": "In our tests on 40 insulators, half of 110 measured Raman lines were met within 1.4%, and nine in ten within 7%."}, "notes": ["Strongest means of largest area. Widths aren't calculated, and a narrow line may stand taller.", "Only a few kinds of bond are examined in naming a mode's motion, so it may also stretch others.", "Copper's filled 3d levels lie too high in r²SCAN, which often makes the gap far too narrow, so the electrons' response may be several times too large.", "Stability away from Γ wasn't calculated.", "The values leave out spin–orbit coupling.", "The remaining notes are on the crystal's structure and ground state.", "The ground state's two gaps alone don't show whether spin–orbit coupling has inverted the bands.", "r²SCAN+rVV10 puts Cu's and Ag's filled d levels too high, so such a compound's gap is typically 0.6 to 1.1 eV too narrow, and can close.", "With spin–orbit coupling a gap in r²SCAN+rVV10 is usually too narrow, unless the bands are inverted, so it needn't be nearer the real one than the gap without."], "caution": "Some of these results are doubtful; see the notes after them.", "values": {"lines_allowed_by_symmetry": 14, "strongest_line_cm-1": null, "strongest_line_percent_of_area": null, "strongest_line_efficiency_1e-9_per_cm_per_sr": null, "total_efficiency_1e-9_per_cm_per_sr": null, "lines": [{"frequency_cm-1": 46, "symmetry": "E", "area_percent_of_strongest": null, "kinetic_energy_and_motion": "Te 60%, Cu 22%"}, {"frequency_cm-1": 60, "symmetry": "B1", "area_percent_of_strongest": null, "kinetic_energy_and_motion": "Cu 60%, Te 40%"}, {"frequency_cm-1": 71, "symmetry": "E", "area_percent_of_strongest": null, "kinetic_energy_and_motion": "Te 62%, Cu 20%"}, {"frequency_cm-1": 73, "symmetry": "B2", "area_percent_of_strongest": null, "kinetic_energy_and_motion": "Te 64%, Sn 25%"}, {"frequency_cm-1": 124, "symmetry": "A1", "area_percent_of_strongest": null, "kinetic_energy_and_motion": "Te 100%"}, {"frequency_cm-1": 137, "symmetry": "A1", "area_percent_of_strongest": null, "kinetic_energy_and_motion": "Te 100%"}, {"frequency_cm-1": 139, "symmetry": "B2", "area_percent_of_strongest": null, "kinetic_energy_and_motion": "Cu 83%; stretches Cu–Te"}, {"frequency_cm-1": 150, "symmetry": "E", "area_percent_of_strongest": null, "kinetic_energy_and_motion": "Cu 79%; stretches Cu–Te"}, {"frequency_cm-1": 163, "symmetry": "B1", "area_percent_of_strongest": null, "kinetic_energy_and_motion": "Te 60%, Cu 40%; stretches Cu–Te"}, {"frequency_cm-1": 168, "symmetry": "E", "area_percent_of_strongest": null, "kinetic_energy_and_motion": "Cu 61%, Te 38%; stretches Cu–Te"}, {"frequency_cm-1": 178, "symmetry": "E", "area_percent_of_strongest": null, "kinetic_energy_and_motion": "Sn 51%, Te 48%"}, {"frequency_cm-1": 188, "symmetry": "B2", "area_percent_of_strongest": null, "kinetic_energy_and_motion": "Sn 56%, Te 43%"}, {"frequency_cm-1": 238, "symmetry": "E", "area_percent_of_strongest": null, "kinetic_energy_and_motion": "Mg 87%"}, {"frequency_cm-1": 275, "symmetry": "B2", "area_percent_of_strongest": null, "kinetic_energy_and_motion": "Mg 86%"}], "optical_modes_by_where_symmetry_allows_them": {"Raman": "2A1 + 2B1", "Raman and infrared": "4B2 + 6E", "neither Raman nor infrared": "A2"}, "mean_electronic_permittivity": 11.78}, "structure": {"cell": {"a": 6.197, "c": 12.299}, "sites": [["Cu", "4d", 0, 0.5, 0.25], ["Mg", "2a", 0, 0, 0], ["Sn", "2b", 0, 0, 0.5], ["Te", "8i", 0.2497, 0.2497, 0.1405]], "relaxed_in": "r²SCAN+rVV10", "starting_structure": "a calculated one from the Open Quantum Materials Database"}, "ground_state": {"method": "r²SCAN+rVV10", "program": "dft", "energy_above_hull_meV_per_atom": 28, "magnetic_order": "none"}, "notes_on_the_results": {"notes": ["In r²SCAN+rVV10 the least direct gap is only 0.40 eV, under our limit of 0.7 eV, below which a response of third order depends strongly on the gap, and may not be converged. So the lines' areas are unsettled, and nothing that rests on them counts as a value.", "Its lines under 50 cm⁻¹ aren't counted among the strongest, in the shares or in the efficiencies. They lie close to the laser's own line, and their areas go nearly as the inverse square of an unsure frequency. As calculated, and in percent of the strongest line above 50 cm⁻¹, the area is 13 at 46 cm⁻¹.", "By the unsettled areas, the line of largest area above 50 cm⁻¹, at 137 cm⁻¹ and of symmetry A1, has an efficiency of 115902 × 10⁻⁹ per cm and steradian, and 52% of the area of all the transverse lines above 50 cm⁻¹. Together, they have 221891 × 10⁻⁹ per cm and steradian.", "In the vibration at 137 cm⁻¹, with the largest move of an atom taken as 0.1 Å, the first-order changes of length include +0.05 Å for Cu–Te (2.57 Å long), −0.03 Å for Mg–Te (2.79 Å long) and −0.08 Å for Sn–Te (2.79 Å long).", "With a least direct gap of only 0.40 eV in r²SCAN+rVV10, the Raman strengths are rough, and in our test a gap of 1.2 eV gave ZnO the wrong strongest line. They grow fast as a gap narrows, so any error in the gap shows in them, and a laser of 2.33 eV that is near the real gap, or above it, gives other strengths, by resonance.", "Polar modes are given at their transverse frequencies, with only the Raman area that is scattered within about 15 cm⁻¹ of those. Their longitudinal and oblique waves scatter at other frequencies, up to 281 cm⁻¹, and are left out of the lines, the total and the shares."]}, "run_times": {"this_property": ["r²SCAN+rVV10 finite-difference Γ-point phonons with their ground state (8 atoms, 144 k-points): 61 s on 16 vCPUs (AMD EPYC).", "r²SCAN DFPT permittivity and Born charges with their ground state (8 atoms, 144 k-points, 10×10×10 k-mesh for the density and further k-points of its own for the field's response): 90 s on 16 vCPUs (AMD EPYC).", "r²SCAN DFPT Raman tensors and χ⁽²⁾ with their ground state (8 atoms, 4×4×4 k-mesh, 9×9×9 k-mesh for the density and further k-points of its own for the field's response): 13 min on 16 vCPUs (AMD EPYC).", "Together these used 4.2 vCPU-hours."]}}